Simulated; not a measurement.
{"fragment": "O2", "formula": "O2", "face": "NiSi(111)", "about": "Part of a network of reactions for the thermal atomic layer deposition of NiSi on itself. The slab was cut from the crystal at rev-vdW-DF2's lattice (a = 5.156, b = 3.364, c = 5.600 Å), and is 8.2 Å thick, with its lowest 57% of atoms held and Ni and Si outermost. In rev-vdW-DF2 it had the lowest surface energy, by only 1 to 3%, of 39 endings of 9 low-index faces that aren't polar, each in its smallest cell, at chemical potentials midway between those of the film's equilibria with its two neighbouring solids. In rev-vdW-DF2's tests of this slab with Cl, CO and an adatom, a finer k-mesh than the energies' moved an energy of adsorption by up to 0.01 eV (0.8%), a wider cell (where the site was the same) by 0.009 eV (0.7%), and more held layers by 0.03 eV (2.3%), where the percentages are of those energies' mean size.", "method": "Plane-wave PAW DFT. rev-vdW-DF2 made the structures and vibrations, from starts that learned potentials proposed, and r²SCAN+rVV10, optB88-vdW and RPBE are single points on those structures. optB88-vdW is close kin to rev-vdW-DF2, so their agreement shows little, and RPBE has no dispersion, so it binds large fragments too weakly. A star marks what is adsorbed. Each fragment is alone in its cell on a clean face, where a film that grows is crowded and rough. Energies are electronic, with no zero-point energy unless they say so. The slab is Ni42Si48, with its lowest 51 atoms held, in a cell of 1.16 nm² by 22.5 Å, with a dipole correction. Its k-mesh is 2×2 shifted for structures and 3×3 shifted for energies, which are extrapolated from a Gaussian smearing of 0.2 eV. Each energy had a search for lower electronic states. rev-vdW-DF2's also tested for a magnet, and the other methods have spin only where it found one. Free molecules and solids were relaxed in rev-vdW-DF2 too, in cells and meshes of their own, and each method has one cutoff for them and the slab. Atoms count as bonded within 1.22 times the sum of their covalent radii plus 0.1 Å, and hollows of different stacking aren't told apart. Wavenumbers are with the slab held still, so by the reduced mass the stretch of a bond to one of its atoms is too low, by up to about half where that atom is much the lighter.", "search": "The learned potential PET-MAD relaxed 40 starts, which were made by bringing the free molecule down onto the face, and as that could put its centre on the slab, 24 more that were docked. It then tried 16 changes to the lowest. Another learned potential relaxed 48 more starts. DFT relaxed 3 of the proposed structures.", "known_errors": ["Against 9 binding energies of H, O and small molecules on Ru, Rh and Ir, derived from measurements, the mean absolute error was 0.33 eV (29% of the mean size) in rev-vdW-DF2, 0.49 (43%) in r²SCAN+rVV10, 0.33 (29%) in optB88-vdW and 0.29 (25%) in RPBE. In rev-vdW-DF2, all of them were too strong. RPBE's error is mostly that of NH₃ and two alkanes, which it binds too weakly or not at all. In rev-vdW-DF2, 7 differences between them of over 0.2 eV (0.61 on average) were 25% off, and 100% had the right sign. So rev-vdW-DF2 missed our pass mark (0.2 eV and 25%, with differences under 50% off and 85% right in sign). Trends between faces are barely tested. No measured case had a halogen, a precursor or a large ligand, or was on Mo or a compound.", "A random 75 early fragments were searched again, about three times as hard and from another seed. In rev-vdW-DF2 that found a state over 0.1 eV lower (3% of a mean formation energy) in 6 of them, by at most 0.8 eV. The larger ones among them had had about 50 to 65 starts on PET-MAD, where later ones have 112."], "first_starts_that_became_something_else_on_PET-MAD": {"2 O*": 27}, "adsorption_energy_eV": {"reaction": "O2(g) → O2*", "unpaired_electrons_in_the_gas": 2, "rev-vdW-DF2": -3.15, "r²SCAN+rVV10": -3.17, "optB88-vdW": -3.25, "RPBE": -2.51, "range": "0.74 eV, 25% of their mean size (0.10 eV without RPBE)", "signs": "agree"}, "formation_energy_eV": {"reaction": "2 H2O(g) → O2* + 2 H2(g)", "rev-vdW-DF2": 1.7, "r²SCAN+rVV10": 1.8, "optB88-vdW": 1.52, "RPBE": 2.21, "range": "0.69 eV, 38% of their mean size (0.28 eV without RPBE)", "signs": "agree"}, "desorption": {"about": "Whole, by detailed balance with an ideal gas, assuming that every collision sticks with no barrier, on 15 sites a nm². It may react sooner. The adsorbate's atoms vibrate harmonically on a rigid slab, with imaginary modes and those under 50 cm⁻¹ raised to that, which understates the entropy of what is loosely bound.", "°C": [200, 300, 400], "rev-vdW-DF2_zero_point_change_on_adsorbing_eV": 0.04, "free_energy_of_adsorption_at_10_Pa_eV": {"rev-vdW-DF2": [-1.95, -1.7, -1.46], "r²SCAN+rVV10": [-1.96, -1.72, -1.47], "optB88-vdW": [-2.05, -1.8, -1.56], "RPBE": [-1.3, -1.06, -0.81]}, "log10_rate_constant_per_s": {"rev-vdW-DF2": [-16.6, -10.8, -6.8], "r²SCAN+rVV10": [-16.7, -11.0, -6.9], "optB88-vdW": [-17.6, -11.7, -7.6], "RPBE": [-9.7, -5.2, -2.0], "range": [7.9, 6.5, 5.6], "range_without_RPBE": [1.0, 0.9, 0.8]}}, "in_rev-vdW-DF2": {"bonded": "O to 1 Si (×2)", "bonds_to_the_slab_Å": {"O1–Si(s)": [1.7], "O2–Si(s)": [1.73]}, "own_bonds_Å": {"O1–O2": 1.51}, "bader_charge_e": -1.61, "bader_charges_e": {"O1": -0.81, "O2": -0.8}, "work_function_eV": {"clean": 4.92, "with_it": 5.27}, "largest_move_of_a_slab_atom_Å": 0.28, "wavenumbers_cm-1": "123 139 286 499 543 593", "poses_and_their_eV_above_it_on_the_structures_mesh": [["O to 1 Si (×2)", 0.0], ["O to 1 Si (×2)", 0.13]], "structure_Å": "O1 0.00 0.00 1.50; O2 -1.50 -0.02 1.35; Si(s) 0.77 0.15 -0.01; Si(s) -2.20 -0.65 -0.09"}, "run_times": ["a search for a fragment's poses with the learned potential PET-MAD (92 atoms): 504 s on 16 vCPUs (AMD EPYC).", "relaxations with a learned potential, and not DFT (92 atoms): 7 s on one shared H100.", "rev-vdW-DF2 relaxation of a slab, 4 runs (90 to 92 atoms): 40 to 241 s each on 16 vCPUs (AMD EPYC).", "rev-vdW-DF2 single point on a slab, with a search for lower electronic states, 3 runs (90 to 92 atoms): 17 to 294 s each on 16 vCPUs (AMD EPYC).", "r²SCAN+rVV10 single point on a slab, with a search for lower electronic states, 2 runs (90 to 92 atoms): 106 to 152 s each on 16 vCPUs (AMD EPYC).", "optB88-vdW single point on a slab, with a search for lower electronic states, 2 runs (90 to 92 atoms): 37 to 70 s each on 16 vCPUs (AMD EPYC).", "RPBE single point on a slab, with a search for lower electronic states, 2 runs (90 to 92 atoms): 27 to 35 s each on 16 vCPUs (AMD EPYC).", "rev-vdW-DF2 force constants of an adsorbate by finite differences in the DFT code (92 atoms): 215 s on 16 vCPUs (AMD EPYC)."]}